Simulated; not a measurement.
{"formula": "Ni3Ge2", "space_group": "R-3m", "property": "optical response and colour of a metal", "method": {"name": "r²SCAN", "program": "dft", "known_error": "In our tests on 21 metals, its reflectance near 633 nm missed the measured one by 4 percentage points in the median, but by 19 to 28 in copper, TiN and AuAl₂, and in an earlier test by 38 in VN."}, "notes": ["The spectrum is that of independent particles, without local fields or spin–orbit coupling. The free electrons' damping isn't calculated, but taken as 0.1 eV. The transitions between bands are smeared by 0.1 eV, and their lifetimes, which would smooth peaks and dips, are left out.", "A reflectance is a flat surface's at normal incidence, and the colour is that of its mirror reflection in daylight. They and ε are means over polarisations. The film is free-standing and has that mean ε, and the sunlight is AM1.5G. The sphere is far smaller than the wavelength, and a value for a range is a mean over photon energy.", "The lowest plasmon is taken as the first energy at which ε₁ rises through zero with an ε₂ under 2, or under 5 if that zero is sharp. The strongest peak of energy loss can lie far higher. Over 8 eV ε₁ often grazes zero, so the plasmon can be many eV wide, and another zero could have counted. Its energy hasn't been tested against measurement."], "caution": "The crystal's structure or ground state is in some doubt; see the notes after the results.", "values": {"unscreened_plasma_energy_of_free_electrons_eV": 2.67, "least_unscreened_plasma_energy_over_polarisations_eV": 2.51, "polarisation_of_plasmon_and_onset": "along c", "lowest_plasmon_eV": 18.71, "interband_onset_eV": null, "reflectance_percent": {"450 nm": 48, "550 nm": 60, "633 nm": 67, "650 nm": 67}, "permittivity_at_633_nm": {"ε1": -12, "ε2": 22}, "interband_ε2": {"0.5 eV": 54, "0.75 eV": 53, "1 eV": 51, "1.25 eV": 41, "1.5 eV": 44, "2 eV": 20, "3 eV": 9.8, "5 eV": 9.9}, "plasmonic_quality_−ε1/ε2_at_633_nm": 0.56, "colour_CIELAB": {"L*": 82, "a*": 2, "b*": 11, "C*": 12}, "sunlight_absorbed_by_an_opaque_piece_percent": 39, "daylight_through_a_10_nm_film_percent": 28, "width_of_hyperbolic_range_eV": 0.0, "absorption_of_a_small_sphere_in_water_um2_per_um3": {"400 to 700 nm": 19, "700 to 1350 nm": 3.4}, "mean_interband_ε2_from_800_to_2500_nm": 48}, "structure": {"cell": {"a": 4.936, "c": 18.414}, "sites": [["Ni", "18h", 0.1642, 0.8358, 0.4379], ["Ge", "6c", 0, 0, 0.1205], ["Ge", "6c", 0, 0, 0.331]], "relaxed_in": "r²SCAN", "starting_structure": "a calculated one from the Open Quantum Materials Database"}, "ground_state": {"method": "r²SCAN", "program": "dft", "energy_above_hull_meV_per_atom": 6, "magnetic_order": "none"}, "notes_on_the_results": {"notes": ["The free electrons' plasma energy is 2.67 eV (2.5 across c and 3.0 along c). The plasmon is given for light polarised along c, where the crystal conducts best. That polarisation's ε₁ first rises through zero at 0.32 eV, but with an ε₂ of 78 that is too damped to count as a plasmon. The lowest zero that is sharp, or has little loss, is the plasmon at 18.71 eV.", "For light polarised along c, the ε₂ of the transitions between bands is already over 1 at 0.3 eV, the lowest energy that is looked at, so no onset is given. A clear window, in which it stays under 1 just above the plasmon, is looked for only where the plasmon lies under 5 eV.", "At 633 nm, by axis, ε is −7.8 + 20i across c and −21 + 24i along c. Depending on the polarisation, it reflects 62% across c and 75% along c, a contrast of 13 points.", "The absorption of a small sphere of it in water has no strong, clear peak between 0.5 and 5 eV, but rises to 46 μm² per μm³ by 5 eV. The sphere's plasmon needs ε₁ near −3.5 and a small ε₂.", "From 2.54 eV to 3.50 eV, ε₁ is negative for one polarisation and positive for another, and that is the widest of several such stretches. But to count as hyperbolic it has to be larger in size than ε₂ in both, and no such range is 0.05 eV wide. Within that stretch it comes nearest at 3.28 eV, where ε is 2.7 + 9.6i across c and −2.0 + 7.1i along c.", "The remaining notes are on the crystal's structure and ground state.", "The crystal lies 6 meV per atom above another structure of this formula, one built by analogy with a form of Ni₃Sn₂, in space group Pnma."]}, "run_times": {"this_property": ["r²SCAN single point with independent-particle optics (10 atoms, 675 k-points, 72 empty bands): 20 min on 4 vCPUs (AMD EPYC)."]}}